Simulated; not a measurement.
{"formula": "VCrNiPt", "space_group": "Pmmm", "property": "magnetic moments under pressure", "method": {"name": "r²SCAN, from cells of slightly less and more volume with the shape and atoms relaxed, at 0 K", "program": "dft", "known_error": "In our tests of r²SCAN on three strongly magnetic metals, the net moment's fall with pressure was within 12% of the measured one in two of them, but three times too small in YFe₂, and in 29 crystals whose d ln m/d ln V was 1 or more, another meta-GGA found no magnetic order in half, and typically differed by a factor of two in the rest."}, "notes": ["r²SCAN can give V, Cr or Mn moments that are too large, or that the real metal lacks, and may then make it far too soft. In one test, on ten metals in which a third or more of the atoms were of those elements and had at least 1 μB, three bulk moduli were 24 to 43% below the measured ones, and the rest within 18%.", "The values leave out spin–orbit coupling.", "The remaining notes are on the crystal's structure and ground state.", "r²SCAN puts the magnetic metals Cr, Fe and Co too low in energy beside many of their compounds, so one that has been made can seem unstable, most of all where that element is among its competing phases.", "r²SCAN can give a metal moments that are too large, or that the real one lacks, and can choose the wrong order."], "values": {"log_moment_slope_with_log_volume": 2.18, "hydrostatic_bulk_modulus_GPa": 178}, "structure": {"cell": {"a": 3.687, "b": 3.721, "c": 3.801}, "sites": [["V", "1a", 0, 0, 0], ["Cr", "1f", 0.5, 0.5, 0], ["Ni", "1g", 0, 0.5, 0.5], ["Pt", "1d", 0.5, 0, 0.5]], "relaxed_in": "r²SCAN", "starting_structure": "a calculated one from the Alexandria database"}, "ground_state": {"method": "r²SCAN", "program": "dft", "energy_above_hull_meV_per_atom": 52, "magnetic_order": "ferrimagnetic"}, "notes_on_the_results": {"notes": ["With 2% less and more volume (steps of 0.02 in ln V), and the shape and atoms relaxed, in the same magnetic order, the pressure changes by +3.74 and −3.37 GPa, which is a bulk modulus of 178 GPa. Each 1% of volume changes a by 0.40%, b by 0.42% and c by 0.19%.", "The integral of the spin density's size, which is 1.20 μB per atom, changes by −4.39% when squeezed and by +4.32% when stretched, so d ln m/d ln V is 2.18. The net moment changes by −0.077 and +0.080 μB per formula unit."]}, "run_times": {"this_property": ["r²SCAN relaxation in a fixed cell, 6 runs (4 atoms, 4,056 k-points, spin-polarised, 1 step): 18 to 27 s each on 16 vCPUs (Intel Xeon), summing to 2.2 min."]}}